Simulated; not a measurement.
{"formula": "Si", "space_group": "Fd-3m", "property": "point defect", "of": {"defect": "Se on Si's site"}, "method": {"name": "HSE06 supercell at one k-point, with the atoms relaxed from where r²SCAN left them after a search in PBEsol, and corrected for its size, with r²SCAN's changes of energy in a larger supercell of 128 atoms", "program": "VASP 6.6.1, with our DFT code for the band gap and the permittivities, our DFT code for the step to the valence-band top, and pydefect 0.10.1 for the correction", "known_error": "This sort of defect wasn't checked systematically, but donors' levels deeper than 0.1 eV were 0.3 eV from measured ones on average, and anion vacancies' 0.5 eV; those tests had no larger supercell and no relaxation in the hybrid. This method failed a later check on impurities of many sorts, though it would have passed without the cases in Ge. It missed 11 of 52 measured levels, and we allowed at most a fifth. With each missed one put at a band edge, it was off by 17% of the gap on average, and a guess of mid-gap by 24%. That leaves out 54 more, which it hadn't settled or hadn't been run for. Of the 33 in hosts other than Ge it missed 2, and was off by 9%, against that guess's 24%. Any check of this hybrid's levels against measurement, here or in the notes, used r²SCAN's step from the supercell's highest filled level to the valence-band top. None was repeated with the hybrid's own step, which is used here. That step is calculated in our DFT code, and is taken to be the same in VASP."}, "notes": ["Charges from +2 to 0 were calculated, in a supercell of 54 atoms whose images lie 11.5 Å apart. There, at one mean-value k-point, away from Γ, VASP relaxed eight defect structures with PBEsol, and then, with r²SCAN, the best at each charge that the defect held. A relaxation stops, often at its first step in the second functional, once it is predicted to gain under 4 meV more in the first or 8 meV in the second, and that gain is counted. One that runs out of steps may have up to 50 meV left. The size correction (after Kumagai and Oba) uses a static permittivity of 11.7.", "Only the nearest neighbours are listed, so longer bonds may be left out."], "caution": "Some of these results are doubtful; see the notes after them.", "values": {"host_band_gap_eV": 1.15, "stable_charges": [2, 1, 0], "further_charges_may_be_stable": true, "transition_levels": [{"charges": "+2/+1", "above_valence_band_eV": 0.47, "below_conduction_band_eV": 0.67}, {"charges": "+1/0", "above_valence_band_eV": 0.88, "below_conduction_band_eV": 0.27}], "capture_of_a_carrier": {"charge_before": 2, "captures": "electron", "zero_phonon_line_eV": 0.67, "relaxation_energy_eV": 0.08, "mean_phonon_energy_meV": 42, "huang_rhys_factor": null, "classical_barrier_to_nonradiative_capture_eV": null, "emission_peak_if_radiative_eV": 0.59, "emission_width_at_300_K_eV": 0.17}}, "measured": ["Measured on Si (Fd-3m): defect level below the conduction band 0.3 eV (for Se, double donor, D0 to D+, DLTS).", "Measured on Si (Fd-3m): defect level below the conduction band 0.5932 eV (for Se, double donor, ++/+, substitutional, 1s(A1)).", "Measured on Si (Fd-3m): defect level below the conduction band 0.3 eV (for Se, donor, neutral substitutional Se (B-center), DLTS).", "Measured on Si (Fd-3m): defect level below the conduction band 306.7 meV (for Se, donor, optical ionisation energy).", "Measured on Si (Fd-3m): defect level below the conduction band 306.63 meV (for Se, double donor, neutral (0/+), ground state 1s(A1), isolated tetrahedral site, absorption).", "Measured on Si (Fd-3m): defect level below the conduction band 300 meV, or 0.3 eV (for Se, donor, thermal ionisation energy).", "Measured on Si (Fd-3m): defect level below the conduction band 306.63 meV (for Se, neutral substitutional donor, ground state 1s(A1), photothermal ionisation spectroscopy).", "Measured on Si (Fd-3m): defect level below the conduction band 307 meV (for Se, substitutional double donor, neutral state D0 (0/+))."], "structure": {"origin_choice": 2, "cell": {"a": 5.444}, "sites": [["Si", "8a", 0.125, 0.125, 0.125]], "relaxed_in": "r²SCAN", "starting_structure": "a measured one from the Crystallography Open Database"}, "ground_state": {"method": "r²SCAN", "program": "our DFT code", "energy_above_hull_meV_per_atom": 0, "magnetic_order": "none"}, "notes_on_the_results": {"notes": ["VASP then relaxed the perfect cell and three of the defect's structures in HSE06, on the same lattice. The perfect cell's atoms hardly moved. The valence-band top is the perfect cell's highest level, moved by HSE06's own step from its k-point to the true top, and the gap of 1.1 eV is HSE06's by our DFT code. The step from the perfect cell's highest filled level to the valence-band top is 0.23 eV, by two HSE06 runs in our DFT code on r²SCAN's structures: the perfect supercell at its one k-point, and the crystal's own cell on a k-mesh. Having only one k-point shifts that level, usually downwards through the exact exchange, and counting the step from it cancels that error.", "With r²SCAN, VASP also relaxed the states that are stable or nearly so in a larger supercell, of 128 atoms whose images lie 15.4 Å apart, and corrected them likewise. That changed their energies by −0.01 eV at +2, +0.03 eV at +1 and −0.01 eV at 0. HSE06 wasn't run in that cell, and its energies at those charges are given the same changes.", "As the Fermi level rises through the gap, the defect's charge goes from +2 to +1, then 0. (+2/+1) lies 0.47 eV above the valence-band top and 0.67 eV below the conduction-band bottom. (+1/0) lies 0.88 eV above the valence-band top and 0.27 eV below the conduction-band bottom. No negative state was found to be stable in the gap.", "Counting from the valence-band top, the study from r²SCAN's energies, in the same gap, has (+2/+1) at 0.43 eV; (+1/0) at 0.86 eV.", "At a charge of +2, it has 4 Si at 2.51 Å, where Si had 4 Si at 2.36 Å. At a charge of +1, with one unpaired electron and 70% of the atoms' spin on two Si and one Se, it has 4 Si at 2.48 to 2.54 Å, where Si had 4 Si at 2.36 Å. At a charge of 0, it has 4 Si at 2.48 to 2.56 Å, where Si had 4 Si at 2.36 Å.", "The defect's own relaxation in HSE06 gained 0.00 eV at +2, 0.01 eV at +1 and 0.01 eV at 0.", "At a charge of +2 the defect can capture an electron from the conduction-band bottom, which frees 0.67 eV. The atoms then move, by 1.1 amu^½ Å in mass-weighted distance, and give 0.08 eV to phonons, so the emission peaks at 0.59 eV. By the forces that set off that motion, the phonons' mean energy is 42 meV. That makes the band 0.14 eV wide at half its height in the cold, and 0.17 eV at 300 K. The classical barrier to capture and the Huang–Rhys factor are too sensitive to the small forces that were left on the initial structure to be given. Any error in HSE06's gap passes into these energies. Stiff modes rule the phonons' mean energy, so a Huang–Rhys factor made from it would be a lower bound. In our one test, HSE06 put the emission of C in GaN 0.6 eV too low.", "No run was made at a negative charge, since the search stops where PBEsol shows no level of the defect's own for more electrons, so such a state isn't ruled out.", "The remaining notes are on the crystal's structure and ground state.", "At its size, the gap in r²SCAN is typically 20 to 40% too narrow, by our tests, and can be under half the real one."]}, "run_times": {"this_property": ["Our DFT code, r²SCAN single point (2 atoms, 6×6×6 k-mesh): 5 s on 4 vCPUs (Intel Xeon).", "Our DFT code, HSE06 single point with band energies (2 atoms, 7×7×7 k-mesh, bands at 3 k-points): 4 s on 16 vCPUs (Intel Xeon).", "Our DFT code, r²SCAN single point with band energies (2 atoms, 432 k-points, bands at 4 k-points): 5 s on 4 vCPUs (Intel Xeon).", "Our DFT code, r²SCAN DFPT Γ-point phonons, permittivity and Born charges with their ground state (2 atoms, 7×7×7 k-mesh, 12×12×12 k-mesh for the density and further k-points of its own for the field's response): 14 s on 4 vCPUs (Intel Xeon).", "pydefect, finite-size charge corrections, 11 runs: 2 s each on 4 vCPUs (Intel Xeon), summing to 22 s.", "Our DFT code, HSE06 single point of the perfect supercell for the step to the valence-band top (54 atoms, 1 k-point): 16 s on 16 vCPUs (Intel Xeon).", "Our DFT code, HSE06 single point with band edges for the step to the valence-band top (2 atoms, 576 k-points): 12 s on 16 vCPUs (Intel Xeon).", "Its runs, timed or not, include those on the perfect crystal, and the semilocal search for the defect's structures."]}}